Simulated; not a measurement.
{"material": "amorphous SiO₂/largely crystalline HfO₂ with an oxide layer of 50% Lu and 50% Sc", "family": "dipole layers between amorphous silica and largely crystalline hafnia", "design": {"dopant": "Sc", "codopant": "Lu", "share": 50}, "added_cations_1e14_per_cm2": {"Lu": 3.63, "Sc": 3.63}, "method": "Learned potentials made this structure. NEP89 quenched the two films, and PET-MAD relaxed them, and then, with every mass set to 25 u, melted the middle of the stack at 5000 K, held it at 3200 K for 4.5 ps, cooled it to 1400 K in 9 ps and then to 100 K, and relaxed it. r²SCAN at 500 eV (PAW, Γ point, dipole correction) then relaxed it for up to 12 steps, towards 0.12 eV/Å. Atoms tagged 0 stayed where the potentials put them, and those tagged 2 moved as one body. The undoped stacks' and crystalline oxides' values were calculated beforehand in the DFT code, with the same PAW files. A threshold shift is the vacuum step of a blank, which is the same stack with a layer of HfO₂, less this stack's.", "check_against_measurements": "This method missed its check: for six elements, differences between mean shifts were 0.32 V off, where 0.25 was allowed and predicting no change gives 0.44. That supports a large change's direction, and not its size. The other quantities are unchecked. No measured shift was compared for Lu. Measured with Sc alone, in other stacks: −0.05 V for a whole film of its oxide, with fixed charge taken out (Adachi et al., ECS Transactions 11(4), 157, 2007).", "limits": "There is no silicon channel, gate metal or fixed charge, and the layer was put at the interface by hand. The potentials have no explicit long-range electrostatics. PET-MAD's energies favour large dipoles more than r²SCAN's do, so it probably exaggerates differences between layers. The slab's free faces can set its gap. The melt's height is fixed by an assumed volume for each oxide, which the added thickness mostly repeats.", "note": "This is one small glass. Its step scatters from glass to glass by 0.6 to 1.2 V, depending on the layer, so only the mean of many is a prediction. A state's shares are as the DFT code divides it among the atoms, and another division would give other shares.", "zero_of_the_shifts": "The blank only adds HfO₂ to HfO₂, which should shift nothing, yet its vacuum step lies 0.26 ± 0.05 V from that of the stack with no layer, for an unknown cause. So the zero of these shifts is unsure by about that much, and those from the blank were mostly more negative than the measured ones. This layer's mean shift is negative from the blank and positive from the stack with no layer, so the calculation doesn't show which way it moves a threshold.", "threshold_shift_of_all_cells_V": {"mean": -0.151, "standard_error": 0.079, "cells": 128, "mean_from_the_stack_with_no_layer": 0.113}, "r2SCAN": {"vacuum_step_hafnia_less_silica_eV": -1.674, "slab_gap_eV": 4.314, "highest_filled_state_shares": {"Si": 0.0, "O": 0.92, "Hf": 0.03, "Lu": 0.02, "Sc": 0.02}, "lowest_empty_state_shares": {"Si": 0.02, "O": 0.31, "Hf": 0.15, "Lu": 0.01, "Sc": 0.51}, "threshold_shift_V": 0.281, "largest_force_left_eV_per_angstrom": 0.099, "dopants": {"Lu": {"effective_coordination_number": 5.42, "oxygen_bond_angstrom": 2.237, "share_of_its_oxygens_on_Si": 0.39, "share_of_its_oxygens_on_Hf": 0.57}, "Sc": {"effective_coordination_number": 4.82, "oxygen_bond_angstrom": 2.082, "share_of_its_oxygens_on_Si": 0.29, "share_of_its_oxygens_on_Hf": 0.65}}, "Si_O_Si_bridges": 46, "oxygens_on_one_Si": 6, "O_O_bonds": 0}, "structure_from_the_learned_potentials": {"cell_angstrom": [10.5, 10.5, 29.0], "elements": "Si O O O O O O O O O Si Si O Si O O O O O Si O O Si Si Si O O Si O O O O O Si Si Si Si O O O Si O Si O O Si O Si O O O O O O O Si Si O O Si O Si Si O O Si O O O O O Si Hf Hf O Hf Hf O O O Hf O Hf O O O O O O O O O O O Hf Hf O O O O O O O O O O O Hf O O O Hf O Hf Hf O Hf O O Hf O Hf Hf O O Hf O O Hf O O Hf Hf O Hf O O O Hf O Hf O O Hf O Lu O O Lu Lu O Sc Sc O O O O Sc O O O Sc Lu O", "tags": "01001000000011111010000110011010001111010101011010101011001001100001111011121212221222222221112211222112122112121211121212221112211121211112122111111111111111111111", "positions_angstrom": [[1.001, 0.464, 6.39], [0.682, 9.288, 10.265], [0.733, 9.462, 5.763], [10.414, 1.648, 6.049], [2.673, 8.71, 11.95], [9.079, 9.995, 8.727], [3.467, 5.588, 7.602], [7.79, 6.24, 5.402], [2.524, 7.428, 5.777], [0.857, 7.606, 7.715], [3.625, 1.691, 6.854], [9.263, 5.832, 5.985], [5.752, 9.827, 17.602], [4.216, 9.316, 11.781], [5.549, 2.249, 12.934], [5.852, 4.518, 14.368], [6.74, 5.69, 11.941], [1.061, 4.887, 7.952], [0.494, 9.974, 12.916], [0.24, 6.236, 8.345], [2.949, 3.075, 7.34], [9.174, 3.035, 8.082], [0.988, 7.881, 6.112], [7.933, 4.51, 11.4], [2.911, 4.411, 11.311], [4.939, 6.402, 5.454], [7.831, 2.153, 6.024], [7.314, 9.531, 12.177], [0.17, 6.343, 9.922], [4.55, 7.909, 7.534], [4.846, 1.705, 10.434], [6.599, 3.22, 8.082], [0.977, 0.293, 7.996], [2.572, 4.368, 8.215], [6.56, 3.139, 13.858], [0.048, 0.001, 9.341], [0.231, 6.012, 11.49], [7.443, 9.192, 10.616], [10.41, 6.859, 5.392], [7.805, 8.258, 13.015], [3.802, 6.824, 6.569], [8.156, 2.827, 10.65], [9.294, 2.764, 6.458], [7.756, 4.881, 9.766], [5.089, 1.95, 6.186], [5.383, 6.446, 11.283], [2.769, 4.05, 9.753], [7.906, 3.385, 9.059], [3.191, 3.019, 12.09], [3.947, 0.714, 8.087], [3.596, 0.424, 12.434], [9.305, 6.053, 7.609], [10.406, 1.218, 10.387], [6.349, 5.993, 7.564], [1.534, 5.089, 11.843], [4.311, 1.838, 11.976], [7.565, 9.588, 9.058], [6.233, 4.165, 5.627], [0.363, 7.462, 12.212], [6.339, 5.727, 5.957], [6.504, 0.295, 8.832], [4.943, 0.48, 9.349], [1.067, 8.908, 11.798], [2.498, 0.951, 5.942], [7.126, 8.416, 8.039], [6.422, 2.822, 6.495], [9.533, 4.225, 5.732], [9.392, 5.174, 11.88], [5.635, 6.953, 9.791], [4.194, 5.365, 11.437], [4.493, 9.663, 10.201], [5.906, 7.376, 8.269], [1.709, 2.69, 19.557], [8.759, 2.631, 19.367], [3.545, 9.621, 20.014], [8.774, 6.991, 23.179], [7.225, 8.245, 16.637], [1.771, 8.245, 21.595], [1.817, 9.779, 17.886], [1.774, 0.27, 21.789], [3.523, 9.657, 22.078], [5.273, 8.245, 21.597], [5.171, 2.927, 19.323], [0.026, 5.841, 23.602], [3.523, 3.034, 23.55], [8.774, 5.518, 21.793], [0.023, 8.281, 23.551], [5.272, 2.995, 21.593], [7.019, 3.033, 23.549], [7.023, 8.284, 23.554], [3.525, 0.594, 23.603], [8.298, 0.241, 12.711], [5.119, 2.038, 17.299], [0.145, 4.854, 16.148], [3.524, 4.406, 22.078], [0.023, 9.656, 22.081], [9.001, 6.474, 18.828], [5.794, 7.937, 15.141], [0.024, 3.033, 23.548], [7.022, 0.594, 23.608], [1.774, 2.996, 21.593], [10.472, 10.219, 15.561], [1.347, 1.586, 16.747], [3.524, 5.843, 23.606], [1.643, 3.902, 17.976], [8.772, 8.245, 21.597], [5.275, 0.27, 21.789], [10.466, 0.164, 17.534], [8.647, 7.781, 15.31], [5.272, 5.52, 21.79], [8.825, 1.467, 17.509], [7.023, 9.656, 22.083], [3.569, 10.206, 15.418], [1.775, 6.99, 23.177], [5.276, 8.816, 19.328], [7.242, 10.135, 15.518], [6.927, 1.087, 16.994], [8.772, 0.269, 21.794], [3.851, 7.465, 18.756], [5.274, 1.741, 23.177], [3.499, 4.207, 19.937], [8.773, 1.742, 23.178], [5.273, 6.991, 23.179], [7.022, 5.844, 23.603], [6.894, 1.77, 19.118], [1.516, 3.448, 15.762], [7.097, 9.486, 20.043], [0.024, 0.594, 23.604], [1.774, 1.743, 23.176], [8.79, 9.254, 17.72], [10.47, 4.09, 19.92], [1.987, 8.439, 19.328], [7.022, 4.407, 22.078], [7.86, 3.546, 12.926], [0.024, 4.407, 22.078], [3.403, 1.736, 19.094], [6.944, 4.217, 19.96], [7.145, 6.105, 16.4], [8.7, 8.333, 19.501], [1.776, 5.521, 21.787], [7.18, 5.436, 18.259], [3.519, 8.284, 23.548], [8.772, 2.995, 21.595], [10.46, 5.204, 18.074], [0.077, 1.512, 19.318], [1.718, 0.578, 14.432], [3.299, 2.321, 15.4], [6.758, 2.328, 15.267], [9.633, 1.827, 12.196], [3.246, 5.512, 18.159], [0.685, 2.411, 14.043], [5.332, 9.76, 14.693], [3.326, 0.873, 17.082], [8.66, 4.057, 17.97], [4.938, 7.764, 12.105], [1.347, 6.643, 18.562], [0.025, 9.177, 19.843], [4.734, 3.645, 15.928], [3.13, 4.809, 16.091], [5.748, 9.925, 12.597], [5.292, 4.51, 17.922], [9.153, 9.389, 14.304], [7.089, 6.493, 14.212], [6.706, 7.44, 18.603]]}, "structure_after_r2SCAN": {"cell_angstrom": [10.5, 10.5, 29.0], "elements": "Si O O O O O O O O O Si Si O Si O O O O O Si O O Si Si Si O O Si O O O O O Si Si Si Si O O O Si O Si O O Si O Si O O O O O O O Si Si O O Si O Si Si O O Si O O O O O Si Hf Hf O Hf Hf O O O Hf O Hf O O O O O O O O O O O Hf Hf O O O O O O O O O O O Hf O O O Hf O Hf Hf O Hf O O Hf O Hf Hf O O Hf O O Hf O O Hf Hf O Hf O O O Hf O Hf O O Hf O Lu O O Lu Lu O Sc Sc O O O O Sc O O O Sc Lu O", "tags": "01001000000011111010000110011010001111010101011010101011001001100001111011121212221222222221112211222112122112121211121212221112211121211112122111111111111111111111", "positions_angstrom": [[1.001, 0.464, 6.39], [0.678, 9.217, 10.18], [0.733, 9.462, 5.763], [10.414, 1.648, 6.049], [2.665, 8.66, 11.871], [9.079, 9.995, 8.727], [3.467, 5.588, 7.602], [7.79, 6.24, 5.402], [2.524, 7.428, 5.777], [0.857, 7.606, 7.715], [3.625, 1.691, 6.854], [9.263, 5.832, 5.985], [5.731, 9.665, 17.325], [4.207, 9.263, 11.716], [5.558, 2.176, 12.858], [5.849, 4.412, 14.25], [6.714, 5.614, 11.871], [1.061, 4.887, 7.952], [0.472, 9.934, 12.77], [0.24, 6.236, 8.345], [2.949, 3.075, 7.34], [9.174, 3.035, 8.082], [0.988, 7.881, 6.112], [7.951, 4.477, 11.356], [2.9, 4.37, 11.305], [4.939, 6.402, 5.454], [7.831, 2.153, 6.024], [7.284, 9.49, 12.136], [0.184, 6.324, 9.923], [4.55, 7.909, 7.534], [4.822, 1.673, 10.411], [6.599, 3.22, 8.082], [0.977, 0.293, 7.996], [2.572, 4.368, 8.215], [6.59, 3.054, 13.753], [0.053, -0.027, 9.318], [0.234, 5.975, 11.481], [7.417, 9.149, 10.585], [10.41, 6.859, 5.392], [7.782, 8.189, 12.913], [3.802, 6.824, 6.569], [8.126, 2.797, 10.619], [9.294, 2.764, 6.458], [7.823, 4.886, 9.734], [5.089, 1.95, 6.186], [5.357, 6.4, 11.251], [2.762, 4.024, 9.749], [7.906, 3.385, 9.059], [3.179, 2.974, 12.078], [3.947, 0.714, 8.087], [3.565, 0.372, 12.388], [9.305, 6.053, 7.609], [10.444, 1.189, 10.359], [6.349, 5.993, 7.564], [1.522, 5.038, 11.848], [4.288, 1.787, 11.943], [7.565, 9.588, 9.058], [6.233, 4.165, 5.627], [0.364, 7.424, 12.2], [6.339, 5.727, 5.957], [6.504, 0.295, 8.832], [4.943, 0.457, 9.328], [1.063, 8.844, 11.705], [2.498, 0.951, 5.942], [7.126, 8.416, 8.039], [6.422, 2.822, 6.495], [9.533, 4.225, 5.732], [9.386, 5.159, 11.874], [5.612, 6.918, 9.773], [4.176, 5.325, 11.434], [4.497, 9.621, 10.15], [5.906, 7.376, 8.269], [1.664, 2.604, 19.256], [8.74, 2.534, 19.088], [3.53, 9.503, 19.712], [8.744, 6.877, 22.872], [7.242, 8.102, 16.428], [1.741, 8.131, 21.288], [1.811, 9.688, 17.653], [1.744, 0.156, 21.482], [3.493, 9.543, 21.771], [5.243, 8.131, 21.29], [5.127, 2.799, 19.035], [-0.004, 5.727, 23.295], [3.493, 2.92, 23.243], [8.744, 5.404, 21.486], [-0.007, 8.167, 23.244], [5.242, 2.88, 21.286], [6.989, 2.919, 23.242], [6.993, 8.169, 23.247], [3.495, 0.48, 23.296], [8.281, 0.179, 12.652], [5.072, 1.858, 17.051], [0.111, 4.759, 15.837], [3.494, 4.292, 21.771], [-0.007, 9.542, 21.774], [8.981, 6.37, 18.541], [5.799, 7.766, 14.985], [-0.006, 2.918, 23.24], [6.992, 0.48, 23.301], [1.744, 2.882, 21.286], [10.521, 10.097, 15.385], [1.308, 1.508, 16.588], [3.494, 5.729, 23.298], [1.604, 3.833, 17.681], [8.742, 8.131, 21.29], [5.245, 0.156, 21.482], [10.444, 0.048, 17.346], [8.698, 7.653, 15.149], [5.242, 5.406, 21.483], [8.82, 1.36, 17.274], [6.993, 9.542, 21.776], [3.504, 10.03, 15.281], [1.745, 6.876, 22.87], [5.246, 8.67, 19.058], [7.246, 9.985, 15.309], [6.922, 0.942, 16.787], [8.742, 0.155, 21.487], [3.825, 7.328, 18.496], [5.244, 1.627, 22.87], [3.464, 4.11, 19.634], [8.743, 1.627, 22.871], [5.243, 6.877, 22.872], [6.992, 5.73, 23.296], [6.866, 1.66, 18.853], [1.478, 3.344, 15.515], [7.069, 9.373, 19.744], [-0.006, 0.479, 23.297], [1.744, 1.628, 22.869], [8.76, 9.184, 17.483], [10.446, 4.002, 19.622], [1.968, 8.307, 19.044], [6.992, 4.293, 21.771], [7.892, 3.513, 12.875], [-0.006, 4.292, 21.77], [3.364, 1.634, 18.87], [6.918, 4.086, 19.676], [7.192, 5.965, 16.174], [8.675, 8.211, 19.228], [1.746, 5.406, 21.48], [7.157, 5.301, 18.004], [3.489, 8.17, 23.241], [8.742, 2.881, 21.288], [10.433, 5.122, 17.759], [0.042, 1.411, 19.11], [1.762, 0.472, 14.235], [3.232, 2.151, 15.148], [6.818, 2.22, 15.131], [9.641, 1.77, 12.162], [3.226, 5.398, 17.841], [0.639, 2.287, 13.852], [5.283, 9.581, 14.616], [3.254, 0.735, 16.893], [8.645, 3.95, 17.684], [4.918, 7.72, 12.072], [1.325, 6.556, 18.222], [0.002, 9.069, 19.54], [4.678, 3.474, 15.686], [3.103, 4.67, 15.794], [5.72, 9.877, 12.549], [5.265, 4.364, 17.626], [9.184, 9.279, 14.159], [7.146, 6.361, 14.048], [6.688, 7.294, 18.372]]}, "run_times": ["melt and quench of 2 cells with the learned potential PET-MAD, 64 runs (164 atoms): 2,068 to 5,318 s each on 4 vCPUs (AMD EPYC, Intel Xeon).", "r²SCAN relaxation, 128 runs (164 atoms): 130 to 958 s each on 16 vCPUs (AMD EPYC, Intel Xeon).", "HSE06 single point, 4 runs (164 atoms): 495 to 709 s each on 16 vCPUs (AMD EPYC)."]}